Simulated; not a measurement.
{"formula": "Sc2RhSn", "space_group": "P4/mmm", "property": "Bader charges", "method": {"name": "r²SCAN, with Bader's analysis of the density", "program": "our DFT code", "known_error": "In our tests on over 100 crystals, our DFT code's and VASP's mean charges of an element differed by 0.01 e in the median, and by about 0.3 e at most, in perchlorates, where our DFT code's match a calculation with all the electrons."}, "notes": ["A Bader charge is not an oxidation state: in a salt it's usually smaller, and in an alloy it also counts how the atoms share the space.", "Our own script averages the atoms' charges, and gives any maximum of the density on a bond between two like atoms of a non-metal or metalloid to those atoms.", "Electrons between the atoms, as in an electride, count as an atom's unless the density has a maximum there.", "The values leave out spin–orbit coupling."], "values": {"mean_charges_e": {"Sc": 1.47, "Rh": -1.78, "Sn": -1.16}, "mean_basin_volumes_Å3": {"Sc": 11.6, "Rh": 24.9, "Sn": 30.4}}, "structure": {"cell": {"a": 3.2, "c": 7.665}, "sites": [["Sc", "2g", 0, 0, 0.2129], ["Rh", "1c", 0.5, 0.5, 0], ["Sn", "1d", 0.5, 0.5, 0.5]], "relaxed_in": "r²SCAN", "starting_structure": "a calculated one from the Alexandria database"}, "ground_state": {"method": "r²SCAN", "program": "our DFT code", "energy_above_hull_meV_per_atom": 96, "magnetic_order": "none"}, "run_times": {"this_property": ["Our DFT code, r²SCAN single point with Bader charges (4 atoms, 2,700 k-points): 18 s on 4 vCPUs (Intel Xeon)."]}}